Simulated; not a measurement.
{"formula": "Ac3NpO6Cl3", "space_group": "P6_3/m", "property": "band gap", "method": {"name": "HSE06, without phonons or spin–orbit coupling", "program": "dft", "known_error": "We have no test on such magnets, and in our tests on four magnetic dioxides of actinides HSE06 missed the measured gap by 0.3 eV on average."}, "notes": ["Spin–orbit coupling, which is left out, splits a partly filled f shell, and may change this gap markedly.", "The remaining notes are on the crystal's structure and ground state.", "A partly filled 5f shell has several states in r²SCAN, and a calculation can end in one that is up to 0.1 eV per atom above the lowest, with another gap and another ranking of the magnetic orders.", "The ground state's moments on neptunium are the spins alone, without the orbital moments that spin–orbit coupling brings. The real moments on neptunium, and their order, may be quite different, or they may vanish.", "r²SCAN puts the filled 5f levels of neptunium too high and the empty ones too low, so the real gap may be much wider than r²SCAN's, as it was by 1.5 to 2 eV in our tests of three dioxides.", "r²SCAN can choose the wrong magnetic order, or give one to a crystal that really has none."], "caution": "The crystal's structure or ground state is in some doubt; see the notes after the results.", "values": {"band_gap_eV": 3.25, "gap_type": "indirect", "valence_top_at": "H", "conduction_bottom_at": "A", "least_direct_gap_eV": 3.31, "least_direct_gap_at": "H", "band_gap_with_spin_orbit_eV": null}, "structure": {"cell": {"a": 9.794, "c": 5.732}, "sites": [["Ac", "6h", 0.4026, 0.0897, 0.25], ["Np", "2c", "1/3", "2/3", 0.25], ["O", "12i", 0.1584, 0.5219, 0.014], ["Cl", "6h", 0.0529, 0.8075, 0.25]], "relaxed_in": "r²SCAN", "starting_structure": "a guess, made by putting other elements into another crystal's structure, and relaxing or resizing it with learned potentials"}, "ground_state": {"method": "r²SCAN", "program": "dft", "energy_above_hull_meV_per_atom": 0, "band_gap_eV": 1.45, "band_gap_with_spin_orbit_eV": 1.36, "magnetic_order": "antiferromagnetic", "kind_of_order_is_decided_in_this_method": false}, "notes_on_the_results": {"notes": ["HSE06 with spin–orbit coupling isn't set up here for magnets. The change that the coupling makes in r²SCAN would leave a gap of 3.16 eV, but what it does to this partly filled shell there needn't hold in HSE06.", "The remaining notes are on the crystal's structure and ground state.", "The magnetic order is undecided, since the lowest states are too close to rank with confidence."]}, "run_times": {"this_property": ["HSE06 single point with band energies, 2 runs (26 atoms, 12 k-points, bands at 2 k-points, spin-polarised): 4.9 to 5.0 min each on 32 vCPUs (AMD EPYC).", "PBEsol+U single point, 2 runs (26 atoms, 12 k-points, spin-polarised): 25 to 39 s each on 4 vCPUs (AMD EPYC).", "PBEsol+U search for the lowest filling of the orbitals (26 atoms, 12 k-points, spin-polarised, light settings): 75 s on 4 vCPUs (AMD EPYC).", "Together these used 5.4 vCPU-hours."]}}